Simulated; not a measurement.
{"formula": "Rb3Mn2Se4", "space_group": "C2/c", "property": "Bader charges", "method": {"name": "r²SCAN+rVV10, with Bader's analysis of the density", "program": "our DFT code", "known_error": "In our tests on over 100 crystals, our DFT code's and VASP's mean charges of an element differed by 0.01 e in the median, and by about 0.3 e at most, in perchlorates, where our DFT code's match a calculation with all the electrons."}, "notes": ["Sites are numbered by element in the order of the structure's list, and are given only where an element's atoms differ by 0.05 e or more.", "A Bader charge is not an oxidation state: in a salt it's usually smaller, and in an alloy it also counts how the atoms share the space.", "Our own script averages the atoms' charges, and gives any maximum of the density on a bond between two like atoms of a non-metal or metalloid to those atoms.", "Electrons between the atoms, as in an electride, count as an atom's unless the density has a maximum there.", "The remaining notes are on the crystal's structure and ground state.", "r²SCAN+rVV10 can give a metal moments that are too large, or that the real one lacks, and can choose the wrong order."], "structure": {"cell": {"a": 14.857, "b": 10.995, "c": 6.891, "beta": 92.59}, "sites": [["Rb", "4e", 0, 0.0971, 0.25], ["Rb", "8f", 0.116, 0.3663, 0.5267], ["Mn", "8f", 0.2138, 0.1263, 0.9412], ["Se", "8f", 0.1252, 0.3125, 0.0157], ["Se", "8f", 0.1728, 0.0666, 0.6017]], "relaxed_in": "r²SCAN+rVV10", "starting_structure": "a calculated one from the Alexandria database"}, "values": {"mean_charges_e": {"Rb": 0.79, "Mn": 1.08, "Se": -1.13}, "charges_of_unlike_sites_e": {"Se1": -1.2, "Se2": -1.06}, "mean_basin_volumes_Å3": {"Rb": 28.9, "Mn": 14.7, "Se": 40.9}}, "ground_state": {"method": "r²SCAN+rVV10", "program": "our DFT code", "energy_above_hull_meV_per_atom": 41, "magnetic_order": "antiferromagnetic"}, "run_times": {"this_property": ["Our DFT code, r²SCAN+rVV10 single point with Bader charges (18 atoms, 180 k-points, spin-polarised): 5.2 min on 16 vCPUs (Intel Xeon)."]}}